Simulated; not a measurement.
{"formula": "YPtZn", "space_group": "Pnma", "property": "relaxed structure and formation energy", "method": {"name": "r²SCAN", "program": "our DFT code", "known_error": "On alloys and other crystals with few anions or none in our tests, it missed measured formation enthalpies by 0.05 eV per atom and volumes by 1.5% on average."}, "notes": ["A learned potential took the relaxation's first steps, and DFT finished it. No distortion of lower symmetry was looked for, except any that an order of spins or orbitals brings, so the crystal may be unstable against one.", "The values with spin–orbit coupling rest on a further run, with no atom moved. All the others leave it out. In our tests on six compounds, our DFT code and VASP differed by 0.01 eV per atom on average in the coupling's effect on the formation energy.", "The hull is built from a list of measured and predicted phases of these elements, in the same method. Most of those were relaxed by a learned potential and then loosely by DFT, which in a few left the potential's cell as it was.", "In our tests the cohesive energies of 22 transition metals missed by 0.4 eV per atom on average, and a compound carries its elements' errors in proportion.", "The states at the Fermi level are averaged over about 0.1 eV."], "caution": "Some of these results are doubtful; see the notes after them.", "values": {"formation_energy_eV_per_atom": -1.04, "energy_above_hull_meV_per_atom": 0, "cohesive_energy_eV_per_atom": 4.8, "band_gap_eV": 0.0, "states_at_fermi_level_per_eV_per_atom": 0.48, "unenhanced_sommerfeld_coefficient_mJ_per_K2_per_mol_of_atoms": 1.13, "density_g_per_cm3": 9.98, "volume_Å3_per_atom": 19.37, "magnetic_order": "none", "formation_energy_with_spin_orbit_eV_per_atom": -1.023, "band_gap_with_spin_orbit_eV": 0.0, "states_at_fermi_level_with_spin_orbit_per_eV_per_atom": 0.49, "dimensions_of_bonding": 3, "is_polar": false, "nearest_neighbours_Å": {"Pt–Zn": 2.64, "Y–Pt": 2.9}, "neighbours": {"Y": "5 Pt (1 at 2.90, 2 at 2.96 and 2 at 2.97 Å), 6 Zn (3 at 3.14, 2 at 3.19 and 1 at 3.43 Å) and 4 Y (2 at 3.61 and 2 at 3.72 Å)", "Pt": "4 Zn (2 at 2.64, 1 at 2.69 and 1 at 2.70 Å) and 5 Y (1 at 2.90, 2 at 2.96 and 2 at 2.97 Å)", "Zn": "4 Pt (2 at 2.64, 1 at 2.69 and 1 at 2.70 Å), 2 Zn at 3.04 Å and 6 Y (3 at 3.14, 2 at 3.19 and 1 at 3.43 Å) [distorted cuboctahedron]"}, "lowest_mixture_of_other_formulas": [{"formula": "Y3Pt4Zn4", "space_group": "Immm", "share_of_atoms": 0.407, "formation_energy_eV_per_atom": -0.97, "structure_is_by_analogy": true}, {"formula": "YPt", "space_group": "Pnma", "share_of_atoms": 0.37, "formation_energy_eV_per_atom": -1.351, "structure_is_from": "the Materials Project"}, {"formula": "YZn5", "space_group": "P6/mmm", "share_of_atoms": 0.222, "formation_energy_eV_per_atom": -0.345, "structure_is_from": "the Materials Project"}], "energy_above_that_mixture_meV_per_atom": -68}, "structure": {"cell": {"a": 6.933, "b": 4.144, "c": 8.091}, "sites": [["Y", "4c", 0.0389, 0.25, 0.1878], ["Pt", "4c", 0.2566, 0.25, 0.8823], ["Zn", "4c", 0.1412, 0.25, 0.5652]], "relaxed_in": "r²SCAN", "before_relaxation": {"source": "a calculated one from the Materials Cloud three-dimensional crystals database, as copied in the data set Massive Atomic Diversity", "space_group": "Pnma", "cell": {"a": 6.8, "b": 4.168, "c": 7.965}, "sites": [["Y", "4c", 0.0353, 0.25, 0.188], ["Pt", "4c", 0.2584, 0.25, 0.8834], ["Zn", "4c", 0.145, 0.25, 0.5655]]}}, "notes_on_the_results": {"notes": ["The formation energy is relative to hcp Y (ferromagnetic in r²SCAN, unlike the real metal; the moments lower it by about 40 meV per atom), fcc Pt and hcp Zn.", "Learned potentials relaxed some other structures of this formula and put them higher, and DFT didn't calculate them, so one may still be lower. The nearest is in space group Cmcm, and is estimated to lie about 25 meV per atom higher.", "The relaxed crystal is itself among the listed phases, one built by analogy with a form of ErPtZn.", "No lower state came from starting with parallel or opposed spins."]}, "run_times": {"relaxation_and_ground_state": ["Our DFT code, r²SCAN single point, 8 runs (12 atoms): from 7 s (144 k-points, light settings) to 64 s (144 k-points, spin-polarised, light settings) on 4 vCPUs (AMD EPYC), summing to 4.7 min.", "Our DFT code, r²SCAN single point, 3 runs (spin-polarised, light settings): from 14 s (12 atoms, 144 k-points) to 42 s (24 atoms, 72 k-points) on 16 vCPUs (AMD EPYC), summing to 87 s.", "Our DFT code, r²SCAN relaxation (12 atoms, 168 k-points, 8 steps): 29 s on 16 vCPUs (AMD EPYC).", "Our DFT code, r²SCAN single point with band energies (12 atoms, 200 k-points, bands at 184 k-points): 26 s on 16 vCPUs (Intel Xeon).", "Our DFT code, r²SCAN single point with density of states (12 atoms, 108 k-points, 864-point k-mesh for the density of states): 13 s on 16 vCPUs (AMD EPYC).", "Our DFT code, r²SCAN+SOC single point with density of states (12 atoms, 108 k-points, 864-point k-mesh for the density of states): 98 s on 16 vCPUs (AMD EPYC).", "Together these used 86 vCPU-minutes."]}}